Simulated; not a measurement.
{"formula": "Mn3N", "space_group": "Amm2", "property": "vacancy", "of": {"defect": "N vacancy", "charge": 0}, "method": {"name": "r²SCAN supercell, relaxed in a fixed cell", "program": "dft", "known_error": "In 25 pure metals the vacancy's energy was 0.3 eV from the measured one on average and up to 1.1 eV off; no alloy or metallic compound was checked, and of magnetic compounds only two oxides, whose O vacancies were 0.3 and 0.9 eV too high."}, "notes": ["It is in an antiferromagnetic supercell of 64 atoms that repeats every 10.0 Å.", "In the compound the chemical potential of N is at most its element's, and wherever it is lower, the vacancy costs less by as much.", "The remaining notes are on the crystal's structure and ground state.", "r²SCAN can give a metal moments that are too large, or that the real one lacks, and can choose the wrong order.", "r²SCAN's large moments on Mn made several metals' volumes over 5% too large in our tests."], "caution": "Some of these results are doubtful; see the notes after them.", "values": {"formation_energy_with_its_atom_put_in_its_element_eV": 1.35, "the_same_with_no_atom_moved_eV": 1.53, "element_as": "N₂ molecules", "change_of_net_moment_muB": 0.0}, "structure": {"cell": {"a": 6.872, "b": 2.938, "c": 4.759}, "sites": [["Mn", "2a", 0, 0, 0], ["Mn", "4c", 0.3178, 0, 0.3898], ["N", "2b", 0.5, 0, 0.7201]], "relaxed_in": "r²SCAN", "starting_structure": "a calculated one from the Open Quantum Materials Database"}, "ground_state": {"method": "r²SCAN", "program": "dft", "energy_above_hull_meV_per_atom": 57, "magnetic_order": "antiferromagnetic"}, "notes_on_the_results": {"notes": ["Relaxing moves the nearest atoms: 6 Mn by 0.04 Å outwards on average.", "A learned potential (PET-OMat) finds the crystal itself ready to distort, which may be its own error, so DFT started from the undistorted crystal. Other minima weren't looked for, and one may be lower.", "The remaining notes are on the crystal's structure and ground state.", "The crystal's relaxation began in space group P-6m2 with 4 atoms in the primitive cell, and didn't keep that symmetry."]}, "run_times": {"this_property": ["The learned potential PET-OMat, relaxations of a supercell with a vacancy (63 atoms, 1 defect position): 92 s on 16 vCPUs (AMD EPYC).", "r²SCAN relaxation in a fixed cell, 2 runs (3×3×3 k-mesh, spin-polarised): 4.9 min (64 atoms, 4 steps) and 5.7 min (63 atoms, 5 steps) on 16 vCPUs (Intel Xeon).", "r²SCAN single point, 3 runs (spin-polarised): from 66 s (8 atoms, 1,536 k-points) to 17 min (63 atoms, 192 k-points) on 16 vCPUs (Intel Xeon), summing to 21 min.", "r²SCAN single point (8 atoms, 216 k-points, spin-polarised): 28 s on 4 vCPUs (Intel Xeon).", "Together these used 8.8 vCPU-hours.", "Its runs, timed or not, include those on the perfect crystal, but not any shared ones behind its element's energy."]}}